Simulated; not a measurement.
{"formula": "CuS", "space_group": "Cmcm", "property": "phonon-limited electrical resistivity", "method": {"name": "Harmonic phonons and their coupling to the electrons by linear response in r²SCAN, without spin–orbit coupling, and then the Boltzmann equation, whose result our own script scales to the converged plasma energy", "program": "dft", "known_error": "In our tests it gave 0.35 to 1.6 times the measured resistivities of 37 compounds, and typically 0.85 times."}, "notes": ["The mesh of phonons stands for a supercell 13 Å wide. The electrons' smearing of 0.4 eV, with which the phonons were calculated, can hide a weak charge-density wave. For the sums over the Fermi surface, the phonons and their coupling were interpolated onto a much denser mesh.", "The resistivity that is given without an axis is the inverse of the conductivity's mean over directions, the mean free path is a mean too, and the plasma energy a root mean square.", "In our tests on 20 superconductors, λ in r²SCAN was typically 1.5 times the value inferred from experiment.", "The remaining notes are on the crystal's structure and ground state.", "A real form can lie above another if it is made at high pressure or temperature. DFT can also misrank two forms, as r²SCAN puts rutile above anatase, and hcp Co above bcc."], "caution": "The crystal's structure or ground state is in some doubt; see the notes after the results.", "values": {"resistivity_300K_microohm_cm": 31, "resistivity_by_axis_300K_microohm_cm": {"a": 21, "b": 23, "c": 200}, "resistivity_rise_300K_percent_per_K": 0.36, "resistivity_77K_microohm_cm": 6.1, "resistivity_of_8nm_wire_along_best_of_three_axes_300K_microohm_cm": 36, "current_weighted_mean_free_path_300K_nm": 7.5, "drude_lifetime_300K_fs": 13, "electronic_thermal_conductivity_by_wiedemann_franz_300K_W_per_m_K": 23, "plasma_energy_eV": 3.4, "plasma_energy_by_axis_eV": {"a": 4.1, "b": 4.1, "c": 1.4}, "root_mean_square_fermi_speed_1e6_m_per_s": 0.52, "states_of_both_spins_at_fermi_level_per_eV_per_atom": 0.28, "electron_phonon_coupling_lambda": 0.35, "transport_electron_phonon_coupling": 0.35, "phonon_energy_below_which_half_of_the_transport_coupling_lies_meV": 7.1, "phonon_energy_below_which_half_of_the_resistivity_at_77K_lies_meV": 5.8}, "measured": ["Measured on CuS (P63/mmc): plasma energy 4.5 eV (nanostructure, Drude fit).", "Measured on CuS (P63/mmc): plasma energy 4.02 eV (nanostructure, Drude fit)."], "structure": {"cell": {"a": 3.76, "b": 6.549, "c": 16.327}, "sites": [["Cu", "4c", 0, 0.1372, 0.25], ["Cu", "8f", 0, 0.1627, 0.6072], ["S", "4c", 0, 0.8055, 0.25], ["S", "8f", 0, 0.4967, 0.5644]], "relaxed_in": "r²SCAN", "starting_structure": "a measured one from the Crystallography Open Database"}, "ground_state": {"method": "r²SCAN", "program": "dft", "energy_above_hull_meV_per_atom": 8, "magnetic_order": "none"}, "notes_on_the_results": {"notes": ["In μΩ cm, the resistivity is 1207 times the transport coupling, λ_tr, over the square of the plasma energy in eV, times 0.96 for how fully 300 K excites the phonons, and times 0.91 for the rest: the current favours the states that scatter least, and the bands change within kT of the Fermi level. The rise with temperature and the value at 77 K are by Ziman's formula, which at 77 K lay 10 to 80% above the full Boltzmann equation in our tests.", "The wire is a square one along a, the best of three directions at right angles, whose walls scatter every electron diffusely. Wires in other directions may differ: in our two tests on cubic metals, they gave up to 7% more in NiAl, and about twice as much in ReO₃.", "The mean free path isn't scaled to the converged plasma energy, and its convergence with the mesh for the Fermi surface wasn't checked. With an eighth of the points on the mesh for the Fermi surface, the resistivity comes out 1% lower, and the wire's differs by 1%. The full mesh's density of states is within 3% of the converged one. There were 2 runs, in which the phonons' mesh, the k-points and the Fermi surface's mesh stood for supercells of the following widths. At 11, 34 and 90 Å, the softest phonons depended much on their interpolation, and λ was 0.37. The run at 13, 39 and 104 Å gave this result. At q = (0, 0, 0.5), q = (0, 1, 0.5) and q = (0.5, 0.5, 0.5) in the reciprocal axes of the cell that is given, where a distortion would double the primitive cell, the phonons are merely interpolated, so an instability there could be missed.", "The remaining notes are on the crystal's structure and ground state.", "The crystal lies 8 meV per atom above another structure of this formula, one from our own calculations in space group R-3m."]}, "run_times": {"this_property": ["r²SCAN single point (12 atoms, 48 k-points): 7 s on 4 vCPUs (AMD EPYC).", "r²SCAN single point (12 atoms, 507 k-points): 10 s on 16 vCPUs (AMD EPYC).", "r²SCAN relaxation (12 atoms, 200 k-points, 4 steps): 10 s on 16 vCPUs (AMD EPYC).", "r²SCAN DFPT electron–phonon coupling with its ground state, Boltzmann resistivity and Eliashberg equations, 2 runs (12 atoms): 27 min (243 k-points, 9-point q-mesh, 4,608-point fine k- and q-mesh) and 47 min (324 k-points, 12-point q-mesh, 6,144-point fine k- and q-mesh) on 60 vCPUs (AMD EPYC).", "Together these used 73 vCPU-hours."]}}